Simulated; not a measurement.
{"formula": "Gd2WO6", "space_group": "P2_12_12_1", "property": "relaxed structure and formation energy", "method": {"name": "r²SCAN", "program": "dft", "known_error": "On oxides and halides in our tests, it missed measured formation enthalpies by 0.07 eV per atom and volumes by 1% on average. Its competing phases and elements may have used one too. Put on one zero, their energies agreed within 0.13 meV per atom in nine of ten, but about one magnetic run in fifty ended in another state."}, "notes": ["A learned potential took the relaxation's first steps, and DFT finished it. No distortion of lower symmetry was looked for, except any that an order of spins or orbitals brings, so the crystal may be unstable against one.", "The values with spin–orbit coupling rest on a further run, with no atom moved and the spins started along c. All the others leave it out.", "The hull is built from a list of measured and predicted phases of these elements, in the same method. Most of those were relaxed by a learned potential and then loosely by DFT, which in a few left the potential's cell as it was.", "In our tests the cohesive energies of 22 transition metals missed by 0.4 eV per atom on average, and a compound carries its elements' errors in proportion.", "A label such as Gd1 counts that element's sites, in the structure's order.", "The formation energy is relative to ferromagnetic hcp Gd, bcc W and O₂ molecules.", "A real form can lie above another if it is made at high pressure or temperature. DFT can also misrank two forms, as r²SCAN puts rutile above anatase, and hcp Co above bcc.", "In a wide-gap oxide of Ti, V, Nb, Ta, Mo or W, the gap in r²SCAN is typically 0 to 15% below the measured edge of absorption, by our tests.", "r²SCAN can choose the wrong magnetic order, or give one to a crystal that really has none."], "caution": "Some of these results are doubtful; see the notes after them.", "values": {"formation_energy_eV_per_atom": -3.239, "energy_above_hull_meV_per_atom": 8, "cohesive_energy_eV_per_atom": 6.91, "band_gap_eV": 3.8, "gap_is_direct": true, "least_direct_gap_eV": 3.8, "density_g_per_cm3": 8.15, "volume_Å3_per_atom": 13.45, "magnetic_order": "antiferromagnetic", "kind_of_order_is_decided_in_this_method": false, "net_moment_μB_per_formula_unit": 0.0, "formation_energy_with_spin_orbit_eV_per_atom": -3.233, "band_gap_with_spin_orbit_eV": 3.72, "dimensions_of_bonding": 3, "is_polar": false, "nearest_neighbours_Å": {"W–O": 1.85, "Gd–O": 2.26}, "neighbours": {"Gd1 and Gd2": "7 O at 2.26 to 2.59 Å [more O from 3.18 Å]", "W": "6 O at 1.85 to 2.01 Å [WO₆ octahedron, angles 81 to 102°]", "O1, O2, O3 and O4": "1 W at 1.85 to 1.94 Å and 2 Gd at 2.26 to 2.44 Å", "O5 and O6": "1 W at 1.96 to 2.01 Å and 3 Gd at 2.32 to 2.59 Å"}, "shortest_distances_of_other_pairs_Å": {"Gd–W": 3.29, "Gd–Gd": 3.74}, "lowest_mixture_of_other_formulas": [{"formula": "Gd2W2O9", "space_group": "P2_1/c", "share_of_atoms": 0.578, "formation_energy_eV_per_atom": -2.979, "structure_is_from": "the Materials Project"}, {"formula": "Gd6WO12", "space_group": "R-3", "share_of_atoms": 0.422, "formation_energy_eV_per_atom": -3.516, "structure_is_from": "the Materials Project"}], "energy_above_that_mixture_meV_per_atom": -34}, "measured": ["Measured on Gd2WO6 (C2/c): formation enthalpy -2824 kJ/mol."], "structure": {"cell": {"a": 5.286, "b": 9.15, "c": 10.015}, "sites": [["Gd", "4a", 0.0218, 0.1037, 0.4648], ["Gd", "4a", 0.0342, 0.2194, 0.8711], ["W", "4a", 0.0405, 0.4954, 0.3482], ["O", "4a", 0.077, 0.8464, 0.0288], ["O", "4a", 0.1731, 0.9519, 0.2924], ["O", "4a", 0.1872, 0.6364, 0.8201], ["O", "4a", 0.1897, 0.6383, 0.2379], ["O", "4a", 0.226, 0.112, 0.0668], ["O", "4a", 0.2495, 0.5897, 0.492]], "relaxed_in": "r²SCAN", "before_relaxation": {"source": "a calculated one from the Materials Project", "space_group": "P2_12_12_1", "cell": {"a": 5.292, "b": 9.163, "c": 10.024}, "sites": [["Gd", "4a", 0.0212, 0.1036, 0.4649], ["Gd", "4a", 0.0347, 0.2191, 0.8704], ["W", "4a", 0.0401, 0.4958, 0.3486], ["O", "4a", 0.0778, 0.8462, 0.029], ["O", "4a", 0.1732, 0.952, 0.2932], ["O", "4a", 0.1863, 0.6365, 0.82], ["O", "4a", 0.1901, 0.6388, 0.2376], ["O", "4a", 0.2273, 0.1123, 0.067], ["O", "4a", 0.2488, 0.5898, 0.4923]]}}, "notes_on_the_results": {"notes": ["The lowest orders that were compared lie within 1 meV per magnetic atom of each other, so in this method the crystal would order only below about 10 K, if at all, unless other pairs of spins couple more strongly.", "Through its 7 O, Gd1 shares edges with 2 Gd and 3 W, and corners with 5 Gd and 1 W. Through its 7 O, Gd2 shares edges with 4 Gd and 2 W, and corners with 3 Gd and 3 W. Through its 6 O, W shares edges with 5 Gd, and corners with 4 Gd.", "The crystal lies 8 meV per atom above another structure of this formula, one built by analogy with a form of Sm₂WO₆, in space group P2/c. That structure has a formation energy of −3.247 eV per atom and 12.9 Å³ per atom, and is listed with 36 atoms in its primitive cell. On its own mesh of k-points, that structure's gap is 3.5 eV in r²SCAN (a full calculation may find another magnetic order, and a gap that differs by about 1 eV).", "The relaxed crystal is itself among the listed phases, one from the Materials Project, and the Materials Project or the COD lists a sample in its space group.", "The magnetic order is undecided, since the lowest states are too close to rank with confidence.", "The band gap is direct, at a point near k = (0, 0.38, 0.47). The valence bands are as high at the zone-boundary point k = (0, 0, 0.5), to within 0.01 eV. Here k is in the reciprocal axes of the conventional cell."]}, "run_times": {"relaxation_and_ground_state": ["The learned potential PET-OMat, first guess at the structure, which DFT may not use (36 atoms): 9 s on 4 vCPUs (AMD EPYC).", "r²SCAN single point, 51 runs (spin-polarised): from 15 s (36 atoms, 24 k-points) to 2.4 min (36 atoms, 90 k-points) on 16 vCPUs, summing to 25 min.", "r²SCAN relaxation (36 atoms, 24 k-points, spin-polarised, 7 steps): 44 s on 16 vCPUs (AMD EPYC).", "r²SCAN single point with band energies, 4 runs (36 atoms, spin-polarised): from 22 s (16 k-points, bands at 18 k-points) to 3.2 min (90 k-points, bands at 47 k-points) on 16 vCPUs, summing to 8.1 min.", "r²SCAN+SOC single point with band energies (36 atoms, 16 k-points, bands at 18 k-points): 13 min on 16 vCPUs (AMD EPYC).", "Together these used 12 vCPU-hours."]}}